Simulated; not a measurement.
{"material": "ErSi on ZnSe(110)", "family": "semiconductors under one contact", "design": {"semiconductor": "ZnSe", "face": "(110)", "contact": "ErSi"}, "name": "ErSi on ZnSe(110)", "semiconductor": "ZnSe", "semiconductor_face": "(110)", "contact": "ErSi", "contact_structure": "CrB type", "contact_space_group": "Cmcm", "spin": "none, so any magnetic order is left out", "terminating_element": null, "segregated_element": null, "method": "Periodic cells of alternating semiconductor and contact, each with two interfaces and its own orientation of the contact, which takes the strain. The learned potential PET-MAD chose each cell's endings and arrangement. Our DFT code then relaxed all but the semiconductor's middle in r²SCAN (PAW, 480 eV). A barrier joins r²SCAN's Fermi level to the bulk's HSE06 band edges through the electrostatic potential in that middle, with spin–orbit coupling in the valence edge. It and the interface energy are means of the cell's two interfaces. The interface energy is against the bulk semiconductor and the strained contact, whose strain energy is the learned potential's, at the chemical potentials given, which are in the middle of any range that is left free, and against the pure element for any added atoms. That with no reservoir has each cell at the potentials that favour it least, of those that the two crystals allow. A relaxation has settled once its forces are under 0.12 eV/Å and the next step promises under 0.03 eV, or once they are under 0.35 eV/Å and two steps have gained under 0.03 eV.", "check_against_measurements": {"summary": "The calculated electron barriers were compared with 84 published values, for cleanly laid metals and a few silicides on 16 semiconductors, and their difference between two semiconductors under one contact was 0.42 eV off (root mean square), or 0.38 eV without two partly finished cases. Diamond, SiC, GaN and ZnO were then set aside, as their barriers had been 0.6 to 1.2 eV off in separate checks of changing the contact, and on the other eleven it was 0.30 eV off, against 0.58 eV for predicting none, with barriers that were 0.16 eV too low on average, and nearly 0.4 eV on ZnS, ZnTe and CdTe. The difference between two contacts on one III–V crystal was worse than predicting none, and so was that between two nitrides or other such compounds on Si or Ge. On Ge, counting a later comparison, six of the seven contacts that were calculated under 0.35 eV measure 0.49 to 0.60. The ordered alloys, InAs, GaSb, AlSb, AlP, BP, BAs, BeTe, CdSe, the polar faces of CdS, compound contacts on any of these but Si and Ge, hole barriers, interface energies and the effect of changing the face are unchecked.", "properties": {"electron barrier": {"bar": "missed, with an error in a change of 0.42 eV, against a bar of 0.40 and 1.50 for predicting no change, once two partly finished cases are counted", "least_change_taken_as_resolved": "0.45 eV"}}, "failed": {"a barrier's change between two contacts on one III–V crystal": "an error in a change of 0.22 eV, against a bar of 0.40 and 0.17 for predicting no change", "a barrier's change between two nitrides or other such compounds on Si or Ge": "an error in a change of 0.36 eV, against a bar of 0.40 and 0.26 for predicting no change"}}, "known_limit": "Where our DFT code holds a lanthanide's 4f shell in the core, it uses pslibrary's PAW files with an added f projector. That projector was set by agreement with VASP, so a repeat in VASP isn't wholly independent.", "notes": ["the 4f electrons of Er are held in the core, as for a trivalent atom", "every interface is clean and at 0 K; the search lets the outer 3 to 4 Å of each crystal mix, which for a reactive metal can take up most or all of the contact, as that may be only 11 Å thick", "the search is short and can miss the lowest arrangement, and the barriers have no image lowering or band bending", "the k-mesh is shifted to leave out the zone's centre, so states at a band's very edge aren't sampled; a negative barrier means that the Fermi level lies in the band, and its size is rough", "VASP supplied the band edges' small steps from the k-mesh to the true extrema, and the spin–orbit shift", "the learned potential was given Y in place of Er"], "caution": "Some of these results are doubtful; see the notes after them.", "electron_barrier_eV": 0.07, "hole_barrier_eV": 2.22, "hse06_band_gap_eV": 2.29, "interface_energy_J_per_m2": -1.11, "interface_energy_with_no_reservoir_J_per_m2": 0.12, "values_are": "means over the cells", "cells_without_a_result": 0, "barrier_standard_error_eV": 0.14, "barrier_standard_error_is": "from the 0.14 eV by which such a contact's cells usually scatter", "chemical_potentials_against_the_elements_eV": {"Zn": -0.85, "Se": -0.85, "Er": -0.9, "Si": -0.9}, "cells": [{"contact_face": "(110)", "contact_strains_percent": [5.6, 1.0], "area_angstrom2": 45.4, "formula": "Er16Se26Si12Zn22", "electron_barrier_eV": 0.07, "hole_barrier_eV": 2.22, "interface_energy_J_per_m2": -1.11, "k_mesh": [4, 4, 1], "largest_force_eV_per_angstrom": 0.08, "relaxation_settled": true, "thickest_mixed_layer_angstrom": 0.0, "contact_atoms": 28, "contact_atoms_over_3.6_angstrom_from_the_semiconductors": 20, "structure_from_the_learned_potential": {"lattice_angstrom": [[4.007, 5.667, 0.0], [-4.007, 5.667, 0.0], [-2.003, 1.847, 38.207]], "species": ["Si", "Si", "Si", "Si", "Er", "Er", "Er", "Er", "Se", "Se", "Se", "Se", "Zn", "Zn", "Zn", "Zn", "Se", "Se", "Se", "Se", "Zn", "Zn", "Se", "Se", "Zn", "Zn", "Se", "Se", "Zn", "Zn", "Se", "Se", "Zn", "Zn", "Se", "Se", "Zn", "Zn", "Se", "Se", "Zn", "Zn", "Se", "Se", "Zn", "Zn", "Se", "Se", "Zn", "Zn", "Zn", "Zn", "Se", "Se", "Se", "Se", "Er", "Er", "Er", "Er", "Si", "Si", "Si", "Si", "Er", "Er", "Er", "Er", "Si", "Si", "Si", "Si", "Er", "Er", "Er", "Er"], "cartesian_positions_angstrom": [[-0.003, 2.949, -15.497], [-0.003, 8.616, -15.497], [-2.004, 7.174, -14.784], [2.003, 7.174, -14.784], [-2.007, 4.414, -13.933], [2.0, 4.414, -13.933], [-0.003, 1.614, -12.605], [-0.003, 7.281, -12.605], [-0.004, 10.086, -11.949], [-0.004, 4.419, -11.949], [2.004, 7.137, -10.173], [-2.003, 7.137, -10.173], [0.003, 11.328, -9.824], [0.003, 5.66, -9.824], [2.004, 8.448, -8.041], [-2.003, 8.448, -8.041], [-0.0, 9.858, -7.964], [-0.0, 4.191, -7.964], [-2.004, 7.084, -6.011], [2.004, 7.084, -6.011], [0.0, 0.0, -6.011], [0.0, 5.667, -6.011], [0.0, 9.918, -4.007], [0.0, 4.25, -4.007], [-2.004, 8.501, -4.007], [-2.004, 2.834, -4.007], [-2.004, 7.084, -2.004], [2.004, 7.084, -2.004], [0.0, 0.0, -2.004], [0.0, 5.667, -2.004], [0.0, 9.918, 0.0], [0.0, 4.25, 0.0], [-2.004, 8.501, 0.0], [-2.004, 2.834, 0.0], [-2.004, 7.084, 2.004], [2.004, 7.084, 2.004], [0.0, 0.0, 2.004], [0.0, 5.667, 2.004], [0.0, 9.918, 4.007], [0.0, 4.25, 4.007], [2.004, 2.834, 4.007], [-2.004, 2.834, 4.007], [-2.004, 7.084, 6.011], [2.004, 7.084, 6.011], [0.0, 0.0, 6.011], [0.0, 5.667, 6.011], [-0.0, 9.856, 7.961], [-0.0, 4.189, 7.961], [-2.003, 8.446, 8.044], [2.004, 8.446, 8.044], [0.005, 5.662, 9.82], [0.005, 11.329, 9.82], [2.005, 7.135, 10.177], [-2.002, 7.135, 10.177], [-0.005, 10.072, 11.949], [-0.006, 4.405, 11.949], [-0.004, 7.267, 12.612], [-0.004, 1.6, 12.612], [2.001, 4.505, 13.937], [-2.007, 4.505, 13.937], [2.001, 7.406, 14.787], [-2.006, 7.406, 14.787], [-0.002, 0.304, 15.504], [-0.002, 5.972, 15.504], [-0.003, 3.153, 16.599], [-0.003, 8.82, 16.599], [2.001, 6.068, 17.696], [-2.006, 6.068, 17.696], [2.001, 3.276, 18.818], [-2.007, 3.276, 18.818], [-0.001, 7.486, 19.394], [-0.001, 1.819, 19.394], [-0.002, 4.695, 20.518], [-0.002, 10.362, 20.518], [2.002, 7.612, 21.615], [-2.005, 7.612, 21.615]]}, "structure_relaxed_in_r2scan": {"lattice_angstrom": [[4.007, 5.667, 0.0], [-4.007, 5.667, 0.0], [-2.007, 1.864, 37.93]], "species": ["Si", "Si", "Si", "Si", "Er", "Er", "Er", "Er", "Se", "Se", "Se", "Se", "Zn", "Zn", "Zn", "Zn", "Se", "Se", "Se", "Se", "Zn", "Zn", "Se", "Se", "Zn", "Zn", "Se", "Se", "Zn", "Zn", "Se", "Se", "Zn", "Zn", "Se", "Se", "Zn", "Zn", "Se", "Se", "Zn", "Zn", "Se", "Se", "Zn", "Zn", "Se", "Se", "Zn", "Zn", "Zn", "Zn", "Se", "Se", "Se", "Se", "Er", "Er", "Er", "Er", "Si", "Si", "Si", "Si", "Er", "Er", "Er", "Er", "Si", "Si", "Si", "Si", "Er", "Er", "Er", "Er"], "cartesian_positions_angstrom": [[-0.001, 2.955, -15.412], [-0.001, 8.622, -15.412], [-2.006, 7.181, -14.757], [2.002, 7.181, -14.757], [-2.005, 4.417, -13.928], [2.002, 4.417, -13.928], [-0.001, 1.628, -12.647], [-0.001, 7.296, -12.647], [-0.001, 10.079, -11.952], [-0.001, 4.412, -11.952], [2.003, 7.128, -10.164], [-2.004, 7.128, -10.164], [-0.0, 11.312, -9.86], [-0.0, 5.645, -9.86], [2.003, 8.449, -8.093], [-2.004, 8.449, -8.093], [-0.0, 9.869, -7.952], [-0.0, 4.202, -7.952], [-2.004, 7.084, -6.011], [2.004, 7.084, -6.011], [0.0, 0.0, -6.011], [0.0, 5.667, -6.011], [0.0, 9.918, -4.007], [0.0, 4.25, -4.007], [-2.004, 8.501, -4.007], [-2.004, 2.834, -4.007], [-2.004, 7.084, -2.004], [2.004, 7.084, -2.004], [0.0, 0.0, -2.004], [0.0, 5.667, -2.004], [0.0, 9.918, 0.0], [0.0, 4.25, 0.0], [-2.004, 8.501, 0.0], [-2.004, 2.834, 0.0], [-2.004, 7.084, 2.004], [2.004, 7.084, 2.004], [0.0, 0.0, 2.004], [0.0, 5.667, 2.004], [0.0, 9.918, 4.007], [0.0, 4.25, 4.007], [2.004, 2.834, 4.007], [-2.004, 2.834, 4.007], [-2.004, 7.084, 6.011], [2.004, 7.084, 6.011], [0.0, 0.0, 6.011], [0.0, 5.667, 6.011], [-0.001, 9.871, 7.965], [-0.001, 4.204, 7.965], [-2.005, 8.445, 8.103], [2.002, 8.445, 8.103], [-0.003, 5.637, 9.887], [-0.003, 11.304, 9.887], [2.0, 7.126, 10.181], [-2.007, 7.126, 10.181], [-0.004, 10.067, 11.991], [-0.004, 4.4, 11.991], [-0.004, 7.258, 12.683], [-0.004, 1.591, 12.683], [1.999, 4.511, 13.978], [-2.008, 4.511, 13.978], [1.999, 7.41, 14.812], [-2.008, 7.41, 14.812], [-0.005, 0.298, 15.48], [-0.005, 5.965, 15.48], [-0.004, 3.141, 16.559], [-0.004, 8.808, 16.559], [1.999, 6.096, 17.64], [-2.009, 6.096, 17.64], [1.999, 3.3, 18.704], [-2.008, 3.3, 18.704], [-0.006, 7.482, 19.314], [-0.006, 1.815, 19.314], [-0.005, 4.688, 20.374], [-0.005, 10.356, 20.374], [1.999, 7.645, 21.447], [-2.009, 7.645, 21.447]]}}], "notes_on_the_results": {"notes": ["in cell 1 the two interfaces together are rich in the semiconductor's anions, as the search could choose among a face's endings and add atoms; a real contact with fewer to draw on could have another barrier", "at electron barriers under 0.22 eV the Fermi level is inside r²SCAN's own conduction band, whose electrons may hold the barrier up", "a negative interface energy may mean that the two crystals gain by reacting, or may come from where a free chemical potential was put in its range. The barrier is that of the arrangements found, and another search could give a different one", "the search could add or remove atoms at the chemical potentials given, as if from a reservoir, and the interface energy includes what that gained; had the two crystals been their only source, with pure elements left over, the same cells would give 0.12 J/m², or less if those elements reacted in turn", "the calculated gap is 0.2 to 0.4 eV narrower than the measured one"]}, "run_times": ["structure search with the learned potential PET-MAD, 8 runs (76 to 167 atoms): 466 to 1,064 s each on 16 vCPUs (AMD EPYC).", "r²SCAN relaxation in our DFT code (76 atoms): 75 s on 16 vCPUs (AMD EPYC).", "r²SCAN single point in our DFT code (76 atoms): 339 s on 16 vCPUs (AMD EPYC)."]}